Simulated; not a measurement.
{"formula": "Zr3Co6Ga2", "space_group": "Im-3m", "property": "magnetocrystalline anisotropy and orbital moments", "method": {"name": "r²SCAN with spin–orbit coupling, by second variation with a local stand-in for r²SCAN's exchange–correlation kernel in the spins' response", "program": "dft", "known_error": "We haven't tested its orbital moments against measurements."}, "notes": ["Orbital moments are means over a site's atoms, within atomic spheres, in second variation, and positive where parallel to the atom's spin.", "The finest k-mesh has 125 points, with 174 empty bands and a smearing of 0.1 eV.", "The remaining notes are on the crystal's structure and ground state.", "r²SCAN puts the magnetic metals Cr, Fe and Co too low in energy beside many of their compounds, so one that has been made can seem unstable, most of all where that element is among its competing phases.", "r²SCAN can give a metal moments that are too large, or that the real one lacks, and can choose the wrong order."], "values": {"anisotropy_constant_MJ_per_m3": null, "spin_magnetisation_T": 0.55, "orbital_moments_μB": {"spins along a": {"Zr": -0.004, "Co": 0.066}}}, "structure": {"cell": {"a": 8.584}, "sites": [["Zr", "12e", 0.2836, 0, 0], ["Co", "24h", 0, 0.3425, 0.3425], ["Ga", "8c", 0.25, 0.25, 0.25]], "relaxed_in": "r²SCAN", "starting_structure": "a calculated one from the Alexandria database"}, "ground_state": {"method": "r²SCAN", "program": "dft", "energy_above_hull_meV_per_atom": 55, "magnetic_order": "ferromagnetic"}, "notes_on_the_results": {"notes": ["Spin–orbit coupling is added to the collinear state by second variation. In r²SCAN the spin moments within atomic spheres are Zr −0.09, Co 1.38 μB.", "The crystal and its order are cubic, so to second order in the coupling no direction is favoured. The fourth-order constant that is left isn't calculated. In a metal it is usually some hundredths of a MJ/m³, but can be much more where an atom has a large orbital moment."]}, "run_times": {"this_property": ["r²SCAN single point with force-theorem magnetic anisotropy (22 atoms, 5×5×5 k-mesh, spin-polarised): 98 s on 16 vCPUs (Intel Xeon)."]}}